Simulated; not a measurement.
{"formula": "BaS3", "space_group": "P2_12_12", "property": "band gap under pressure", "method": {"name": "r²SCAN+rVV10, from cells of slightly less and more volume with the shape and atoms relaxed, at 0 K", "program": "dft", "known_error": "In our tests of r²SCAN on nine mostly stiff crystals without moments, the gap's dE/d ln V was on average 1.0 eV from the measured one and its dE/dP 7 meV per GPa, though a soft crystal's error per GPa can be many times that."}, "notes": ["The remaining notes are on the crystal's structure and ground state.", "A real form can lie above another if it is made at high pressure or temperature. DFT can also misrank two forms, as r²SCAN puts rutile above anatase, and hcp Co above bcc.", "The gap in r²SCAN+rVV10 is typically 20 to 30% too narrow, by our tests."], "caution": "Some of these results are doubtful; see the notes after them.", "values": {"gap_slope_with_pressure_meV_per_GPa": -14.0, "gap_slope_with_log_volume_eV": 0.49, "least_direct_gap_slope_with_log_volume_eV": 0.5, "hydrostatic_bulk_modulus_GPa": 35.3}, "structure": {"cell": {"a": 8.424, "b": 9.987, "c": 5.043}, "sites": [["Ba", "2a", 0, 0, 0.0142], ["Ba", "2b", 0, 0.5, 0.9727], ["S", "4c", 0.1861, 0.2092, 0.5925], ["S", "4c", 0.2447, 0.0076, 0.5308], ["S", "4c", 0.2499, 0.2491, 0.9857]], "relaxed_in": "r²SCAN+rVV10", "starting_structure": "a calculated one from the Materials Project"}, "ground_state": {"method": "r²SCAN+rVV10", "program": "dft", "energy_above_hull_meV_per_atom": 59, "band_gap_eV": 1.24, "magnetic_order": "none"}, "notes_on_the_results": {"notes": ["With 2% less and more volume (steps of 0.02 in ln V), and the shape and atoms relaxed, the pressure changes by +0.74 and −0.67 GPa, which is a bulk modulus of 35.3 GPa. Each 1% of volume changes a by 0.37%, b by 0.30% and c by 0.33%.", "The r²SCAN+rVV10 gap changes by −9 meV when squeezed and by +11 meV when stretched, so dE/d ln V is 0.49 eV and dE/dP is −14.0 meV per GPa.", "The least direct gap changes by −10 meV when squeezed and by +10 meV when stretched, so its dE/d ln V is 0.50 eV and its dE/dP is −14.1 meV per GPa.", "A slope of under 1 eV in the volume is within the method's error, so even its sign is unsure.", "The remaining notes are on the crystal's structure and ground state.", "The crystal lies 59 meV per atom above another structure of this formula, one from the Materials Project in space group P-42_1m."]}, "run_times": {"this_property": ["r²SCAN+rVV10 relaxation in a fixed cell, 6 runs (16 atoms, 96 k-points): from 16 s (1 step) to 39 s (6 steps) on 16 vCPUs (AMD EPYC), summing to 2.5 min.", "r²SCAN+rVV10 single point with band energies, 3 runs (16 atoms, 24 k-points, bands at 54 k-points): 16 to 17 s each on 16 vCPUs (AMD EPYC), summing to 49 s.", "Together these used 54 vCPU-minutes."]}}